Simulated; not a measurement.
{"material": "Pm-3m Cu₃Au(111) on P6₃/mmc ZrNi₃(0001)", "family": "joints between two conductors", "design": {"substrate": "ZrNi3", "film": "Cu3Au", "fit": 1}, "method": "One abrupt interface between two stoichiometric slabs in vacuum, at 0 K, with the film strained to the substrate. Indices are on the axes of each space group's standard setting. Each crystal was relaxed beforehand in r²SCAN+rVV10 in VASP. The learned potential PET-MAD ranked its faces and endings, and with D3 chose the arrangement, and but for magnetic metals and some other magnets set the film's thinning and inner displacements and each slab's far face, which DFT holds as they are. r²SCAN+rVV10 in our DFT code (PAW, 480 eV, dipole correction) relaxed up to 6 Å on each side of the interface, and the same atoms of each slab alone, for up to three pairs of endings. The values are those of the pair with the highest work of separation less the cost of its two cuts, which is the potential's less what the bare slabs gain in DFT.", "check_against_measurements": {"summary": "The works were compared with published values for 30 pairs. The 6 pairs of solid elements, whose values rest on estimated surface energies, were 0.27 J/m² off (root mean square), but the 24 of a metal on a carbide, nitride or boride, mostly measured as liquid drops and then raised by 28% (the median by which the solid metals' calculated surface energies exceed their liquids' measured surface tensions), were 1.3 J/m² too high on average, and their differences hardly beat predicting none (1.15 against 1.26 J/m²). The work functions of 41 faces, nearly all of elements, were 0.31 eV off, and 0.11 eV too low on average. Works between other compounds, and the distance, are unchecked. About a fifth of the library was added after this comparison: most of its magnets, ordered alloys and semimetals, every crystal of over 24 atoms, and those with Pr, Nd or a noble gas.", "properties": {"work of separation": {"bar": "missed, with an error in a change of 1.18 J/m², against a bar of 0.45 and 1.44 for predicting no change", "least_change_taken_as_resolved": "1.45 J/m²"}, "contact potential": {"bar": "missed, with an error in a change of 0.41 eV, against a bar of 0.30 and 0.82 for predicting no change", "least_change_taken_as_resolved": "0.45 eV"}}}, "warnings": ["Nothing tests how far the two crystals would react in time, or whether this interface could be grown. Other faces, endings or oxygen contents can give very different values."], "substrate": {"formula": "ZrNi3", "space_group": "P6_3/mmc", "lattice_lengths_A": [5.248, 5.248, 4.263], "face": "(0001)", "cells_in_the_ending": 1, "outer_planes_before_relaxing": "ZrNi₃, ZrNi₃ at 2.1 Å", "on_the_relaxed_bare_face": "each element's outermost atom lies at a depth of 0.0 Å for Zr and 0.0 Å for Ni", "bare_work_function_eV": 4.71}, "film": {"formula": "Cu3Au", "space_group": "Pm-3m", "lattice_lengths_A": [3.726, 3.726, 3.726], "face": "(111)", "cells_in_the_ending": 1, "outer_planes_before_relaxing": "Cu₃Au, Cu₃Au at 2.2 Å", "on_the_relaxed_bare_face": "each element's outermost atom lies at a depth of 0.0 Å for Au and 0.1 Å for Cu", "note": "The lattice lengths are the unstrained crystal's, and the bare levels the strained film's.", "bare_work_function_eV": 5.01}, "fit": "1 cell of Cu₃Au(111) on 1 of ZrNi₃(0001), with [1-10] along [11-20], in 23.9 Å² and 48 atoms; the film is strained by −0.4% and −0.4% in the plane and +0.4% along its normal", "values": {"work_of_separation_J_per_m2": 3.85, "shortest_distance_across_A": 2.54, "contact_potential_eV": 0.31}, "standard_errors": {}, "definitions": {"work_of_separation_J_per_m2": "The energy to part the interface into two relaxed slabs, with the film still strained.", "shortest_distance_across_A": "The shortest distance between an atom of the substrate and one of the film.", "contact_potential_eV": "The film's work function less the substrate's, on the bare faces that join."}, "search": ["the learned potential PET-MAD, with D3's dispersion, relaxed 32 placings, and has a work of separation of 4.13 J/m² for this one", "ZrNi₃ ends, before relaxing and in one cell of its face, in ZrNi₃, ZrNi₃ at 2.1 Å", "Cu₃Au ends, before relaxing and in one cell of its face, in Cu₃Au, Cu₃Au at 2.2 Å"], "other_endings": [], "bonding": "shortest distance across 2.54 Å (Cu–Ni, the film's atom first); contacts within 1.17 times their covalent radii and 0.7 Å of both atoms' shortest: Cu–Ni 29.3 per nm² at 2.54–2.63 Å, Au–Ni 8.4 per nm² at 2.65–2.66 Å, Cu–Zr 8.4 per nm² at 2.77 Å, Au–Zr 4.2 per nm² at 2.81 Å", "structure": {"cell_A": [[5.248, 0.0, 0.0], [-2.624, 4.545, 0.0], [0.0, 0.0, 38.4]], "symbols": "Zr Ni Ni Ni Zr Ni Ni Ni Zr Ni Ni Ni Zr Ni Ni Ni Zr Ni Ni Ni Zr Ni Ni Ni Cu Cu Cu Au Cu Cu Cu Au Cu Cu Cu Au Cu Cu Cu Au Cu Cu Cu Au Cu Cu Cu Au", "substrate_atoms": 24, "positions_from_the_learned_potential_A": [[0.0, 3.03, 7.42], [1.3, 0.75, 7.47], [2.62, 3.05, 7.47], [3.95, 0.75, 7.47], [2.62, 1.52, 9.54], [1.39, 3.83, 9.53], [0.0, 1.43, 9.52], [-1.39, 3.83, 9.53], [0.0, 3.03, 11.65], [1.22, 0.7, 11.66], [2.62, 3.14, 11.67], [4.03, 0.7, 11.66], [2.62, 1.52, 13.79], [1.4, 3.84, 13.78], [0.0, 1.41, 13.78], [-1.4, 3.84, 13.78], [0.0, 3.03, 15.91], [1.21, 0.7, 15.92], [2.63, 3.15, 15.92], [4.06, 0.69, 15.91], [2.64, 1.51, 17.89], [1.33, 3.82, 18.06], [-0.02, 1.48, 18.06], [-1.35, 3.81, 18.08], [0.01, 1.57, 30.86], [2.55, 1.57, 30.86], [1.28, 3.77, 30.86], [-1.34, 3.82, 30.98], [2.6, 3.07, 28.77], [-0.04, 3.07, 28.77], [1.28, 0.78, 28.77], [3.91, 0.79, 28.75], [2.59, 0.03, 26.63], [5.22, 0.03, 26.63], [3.9, 2.31, 26.63], [1.28, 2.3, 26.63], [-0.03, 1.54, 24.49], [2.59, 1.54, 24.48], [1.28, 3.82, 24.49], [-1.35, 3.81, 24.49], [2.61, 3.04, 22.33], [-0.01, 3.04, 22.39], [1.3, 0.77, 22.33], [3.92, 0.77, 22.32], [-0.05, 4.51, 20.18], [-2.62, 4.54, 20.15], [-1.3, 2.34, 20.18], [1.29, 2.29, 20.22]], "relaxed_positions_A": [[0.0, 3.03, 7.42], [1.3, 0.75, 7.47], [2.62, 3.05, 7.47], [3.95, 0.75, 7.47], [2.62, 1.52, 9.54], [1.39, 3.83, 9.53], [0.0, 1.43, 9.52], [-1.39, 3.83, 9.53], [0.0, 3.03, 11.65], [1.22, 0.7, 11.66], [2.62, 3.14, 11.67], [4.03, 0.7, 11.66], [2.63, 1.51, 13.78], [1.4, 3.84, 13.79], [0.0, 1.41, 13.79], [-1.4, 3.84, 13.79], [-0.0, 3.03, 15.91], [1.22, 0.7, 15.91], [2.63, 3.14, 15.91], [4.05, 0.7, 15.91], [2.64, 1.51, 17.88], [1.33, 3.83, 18.05], [-0.02, 1.48, 18.05], [-1.34, 3.81, 18.08], [0.02, 1.56, 30.88], [2.56, 1.56, 30.88], [1.29, 3.76, 30.88], [-1.33, 3.81, 31.0], [2.61, 3.06, 28.79], [-0.04, 3.06, 28.79], [1.29, 0.76, 28.79], [3.91, 0.78, 28.77], [2.6, 0.02, 26.65], [5.23, 0.02, 26.64], [3.91, 2.3, 26.65], [1.29, 2.29, 26.65], [-0.03, 1.53, 24.5], [2.6, 1.54, 24.5], [1.29, 3.82, 24.5], [-1.35, 3.81, 24.5], [2.6, 3.05, 22.33], [-0.02, 3.05, 22.39], [1.29, 0.77, 22.33], [3.91, 0.78, 22.32], [-0.04, 4.51, 20.18], [-2.63, 4.55, 20.14], [-1.3, 2.33, 20.18], [1.28, 2.29, 20.22]], "largest_force_eV_per_A": 0.012}, "run_times": ["structure search with the learned potential PET-MAD and D3 (48 atoms): 118 s on 16 vCPUs (AMD EPYC).", "r²SCAN+rVV10 relaxation of a slab in our DFT code, 3 runs (24 to 48 atoms): 29 to 86 s each on 16 vCPUs (AMD EPYC).", "r²SCAN+rVV10 single point of a slab in our DFT code, 3 runs (24 to 48 atoms): 27 to 191 s each on 16 vCPUs (AMD EPYC, Intel Xeon)."]}